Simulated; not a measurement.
{"formula": "Ag3Zn2In", "space_group": "Pmmn", "property": "optical response and colour of a metal", "method": {"name": "r²SCAN", "program": "dft", "known_error": "In our tests on 21 metals, its reflectance near 633 nm missed the measured one by 4 percentage points in the median, but by 19 to 28 in copper, TiN and AuAl₂, and in an earlier test by 38 in VN."}, "notes": ["The spectrum is that of independent particles, without local fields or spin–orbit coupling. The free electrons' damping isn't calculated, but taken as 0.1 eV. The transitions between bands are smeared by 0.1 eV, and their lifetimes, which would smooth peaks and dips, are left out.", "A reflectance is a flat surface's at normal incidence, and the colour is that of its mirror reflection in daylight. They and ε are means over polarisations. The film is free-standing and has that mean ε, and the sunlight is AM1.5G. The sphere is far smaller than the wavelength, and a value for a range is a mean over photon energy. The dip is the lowest clear local minimum from 390 to 750 nm, and its place is only rough.", "r²SCAN puts the filled d bands of Ag too high, so any transitions from them begin too low, in a true metal by some tenths of an eV.", "The lowest plasmon is taken as the first energy at which ε₁ rises through zero with an ε₂ under 2, or under 5 if that zero is sharp. The strongest peak of energy loss can lie far higher. Over 8 eV ε₁ often grazes zero, so the plasmon can be many eV wide, and another zero could have counted. Its energy hasn't been tested against measurement."], "structure": {"origin_choice": 2, "cell": {"a": 4.628, "b": 9.093, "c": 4.895}, "sites": [["Ag", "2a", 0.25, 0.25, 0.0599], ["Ag", "4e", 0.25, 0.5742, 0.1021], ["Zn", "4e", 0.25, 0.0776, 0.5893], ["In", "2b", 0.25, 0.75, 0.592]], "relaxed_in": "r²SCAN", "starting_structure": "a calculated one from the Alexandria database"}, "values": {"unscreened_plasma_energy_of_free_electrons_eV": 7.63, "least_unscreened_plasma_energy_over_polarisations_eV": 7.16, "polarisation_of_plasmon_and_onset": "along a", "lowest_plasmon_eV": 9.07, "interband_onset_eV": null, "reflectance_percent": {"450 nm": 71, "550 nm": 77, "633 nm": 74, "650 nm": 73}, "permittivity_at_633_nm": {"ε1": -20, "ε2": 26}, "dip_in_reflectance": {"wavelength_nm": 740, "reflectance_percent": 69}, "interband_ε2": {"0.5 eV": 85, "0.75 eV": 39, "1 eV": 24, "1.25 eV": 18, "1.5 eV": 19, "2 eV": 24, "3 eV": 9.6, "5 eV": 2.9}, "plasmonic_quality_−ε1/ε2_at_633_nm": 0.78, "colour_CIELAB": {"L*": 90, "a*": -2, "b*": 4, "C*": 4}, "sunlight_absorbed_by_an_opaque_piece_percent": 21, "daylight_through_a_10_nm_film_percent": 19, "width_of_hyperbolic_range_eV": 0.0, "absorption_of_a_small_sphere_in_water_um2_per_um3": {"400 to 700 nm": 12, "700 to 1350 nm": 3.2}, "mean_interband_ε2_from_800_to_2500_nm": 31}, "ground_state": {"method": "r²SCAN", "program": "dft", "energy_above_hull_meV_per_atom": 44, "magnetic_order": "none"}, "notes_on_the_results": {"notes": ["The free electrons' plasma energy is 7.63 eV (8.3 along a, 7.2 along b and 7.4 along c). The plasmon is given for light polarised along a, where the crystal conducts best. With the transitions between bands, the lowest plasmon lies at 9.07 eV, where that polarisation's ε₁ rises through zero and ε₂, with the free electrons' part, is 1.7.", "Up to 8 eV, the mean ε₂ of the transitions between bands has a local peak of 27 at 1.8 eV. For light polarised along a, the ε₂ of the transitions between bands is already over 1 at 0.3 eV, the lowest energy that is looked at, so no onset is given. A clear window, in which it stays under 1 just above the plasmon, is looked for only where the plasmon lies under 5 eV.", "The absorption of a small sphere of it in water has no strong, clear peak between 0.5 and 5 eV, but rises to 181 μm² per μm³ by 5 eV. The sphere's plasmon needs ε₁ near −3.5 and a small ε₂."]}, "run_times": {"this_property": ["r²SCAN single point with independent-particle optics (12 atoms, 294 k-points, 147-point k-mesh for the optics, 158 bands, k·p interpolation between the k-points): 1.9 min on 4 vCPUs (AMD EPYC)."]}}